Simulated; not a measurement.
{"material": "amorphous Fe₅₁B₂₀Ni₁₈Nb₁₁", "nominal_atomic_percent": {"B": 20.0, "Fe": 51.0, "Nb": 11.0, "Ni": 18.0}, "how_its_cells_were_made": "The learned potential PET-OMat-S 1.0 cooled 4 melts of about 100 atoms (starting temperature 2800 to 3100 K) at 77 to 87 K/ps, with its pressure corrected to DFT's, to 45% of their starting temperature, and then to 300 K in a few ps. VASP, in r²SCAN at one k-point, with collinear spin from a ferromagnetic start, then relaxed each glass's atoms and volume at 0 K. So fast a quench leaves more disorder than a real glass has, and the composition may really crystallise or unmix.", "cell": "Number 4 of 4. One cell's values scatter about the glass's.", "atoms_in_the_cell": {"B": 21, "Fe": 52, "Nb": 11, "Ni": 18}, "structure": {"method": "A learned potential's quench, relaxed in r²SCAN by VASP.", "cubic_cell_side_angstrom": 10.411, "positions_angstrom": {"B": [[1.47, 2.53, 7.18], [0.59, 0.85, 0.7], [4.66, 5.48, 2.35], [8.77, 8.16, 8.45], [6.72, 7.04, 5.41], [6.88, 3.92, 3.77], [9.28, 7.02, 7.22], [8.25, 1.56, 8.82], [0.07, 0.05, 5.26], [3.83, 2.08, 1.32], [6.01, 9.32, 7.83], [0.54, 4.88, 1.42], [9.68, 5.83, 2.12], [3.4, 6.35, 1.56], [1.11, 9.14, 6.21], [4.38, 1.09, 4.92], [3.46, 4.54, 6.92], [5.45, 1.72, 6.12], [2.8, 1.73, 8.04], [7.2, 2.01, 6.05], [7.53, 8.84, 1.46]], "Fe": [[2.57, 9.13, 2.84], [9.5, 9.1, 6.59], [1.29, 6.14, 8.44], [7.34, 0.34, 0.13], [0.41, 8.4, 8.62], [3.13, 6.51, 6.55], [8.79, 1.37, 4.33], [2.27, 0.42, 4.92], [8.88, 6.25, 9.14], [0.72, 0.73, 3.02], [9.96, 0.21, 9.28], [2.15, 5.42, 0.23], [1.11, 0.52, 7.17], [5.36, 5.78, 6.74], [7.7, 5.45, 6.41], [9.39, 2.21, 0.08], [10.0, 2.77, 8.0], [5.83, 5.72, 4.08], [3.99, 1.67, 9.74], [6.78, 7.95, 3.46], [8.73, 7.25, 5.09], [9.02, 8.64, 0.03], [2.17, 10.2, 9.17], [0.05, 6.72, 0.33], [5.3, 6.9, 0.78], [6.27, 1.7, 4.12], [1.38, 7.03, 2.22], [3.58, 0.95, 3.01], [3.24, 2.54, 6.06], [5.08, 8.06, 5.94], [0.7, 7.08, 6.24], [2.49, 4.94, 2.79], [0.75, 9.18, 0.95], [2.65, 8.38, 7.76], [7.07, 10.34, 2.83], [6.8, 8.21, 9.78], [10.26, 3.74, 3.23], [6.89, 2.83, 10.03], [4.72, 9.83, 9.53], [3.79, 5.69, 8.78], [9.34, 7.9, 2.49], [4.88, 7.71, 8.4], [2.71, 0.3, 0.95], [6.37, 1.14, 8.05], [8.72, 4.54, 0.68], [0.38, 2.16, 5.4], [4.2, 7.34, 3.32], [2.37, 3.81, 8.54], [8.92, 9.52, 4.07], [2.9, 8.61, 5.33], [8.95, 1.08, 6.76], [8.61, 3.55, 5.17]], "Nb": [[4.98, 3.2, 7.98], [5.1, 9.37, 1.58], [4.08, 0.08, 7.05], [1.26, 4.51, 5.83], [6.53, 5.45, 9.31], [1.72, 2.87, 1.3], [7.92, 2.53, 2.23], [4.32, 4.12, 0.42], [6.87, 10.03, 5.73], [2.77, 7.9, 10.36], [4.62, 3.3, 3.21]], "Ni": [[7.22, 7.66, 7.29], [0.24, 4.29, 9.75], [0.01, 6.03, 4.02], [1.29, 1.91, 9.45], [2.09, 2.78, 3.87], [5.68, 1.56, 1.45], [7.67, 3.29, 7.63], [7.78, 6.72, 1.15], [8.19, 5.42, 3.37], [6.48, 4.69, 1.69], [0.64, 8.59, 4.26], [4.86, 9.69, 4.16], [6.0, 3.68, 5.6], [9.74, 5.0, 7.33], [3.72, 4.79, 4.96], [2.2, 6.64, 4.4], [7.9, 9.86, 8.32], [9.22, 0.1, 1.66]]}}, "density": {"method": "The volume that VASP's r²SCAN gave after the learned potential's quench.", "known_error": "Against 31 measured amorphous metals it was 3% high on average, and its root-mean-square error in a change was 9%.", "g_per_cm3": 7.67}}